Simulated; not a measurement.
{"formula": "Zr3O3N2", "space_group": "Cmcm", "property": "point defect", "of": {"defect": "C on O's site", "site": ["O", "4c", 0, 0.753, 0.25]}, "method": {"name": "HSE06 supercell at one k-point, with the atoms held where r²SCAN left them after a search in PBEsol, and corrected for its size", "program": "VASP 6.6.1, with our DFT code for the band gap and the permittivities, and pydefect 0.10.1 for the correction"}, "notes": ["The remaining notes are on the crystal's structure and ground state.", "The gap in r²SCAN is typically 20 to 30% too narrow, by our tests."], "caution": "Some of these results are doubtful; see the notes after them.", "values": {"host_band_gap_eV": 4.08, "stable_charges": [4, 2, -2], "further_charges_may_be_stable": true, "transition_levels": [{"charges": "+4/+2", "above_valence_band_eV": 1.86, "below_conduction_band_eV": 2.22}, {"charges": "+2/-2", "above_valence_band_eV": 1.96, "below_conduction_band_eV": 2.12}]}, "structure": {"cell": {"a": 4.048, "b": 10.643, "c": 10.646}, "sites": [["Zr", "4c", 0, 0.1909, 0.25], ["Zr", "8f", 0, 0.1434, 0.5577], ["O", "4c", 0, 0.753, 0.25], ["O", "8f", 0, 0.0436, 0.1156], ["N", "8f", 0, 0.2987, 0.0789]], "relaxed_in": "r²SCAN", "starting_structure": "a calculated one from the Materials Project"}, "ground_state": {"method": "r²SCAN", "program": "our DFT code", "energy_above_hull_meV_per_atom": 7, "magnetic_order": "none"}, "notes_on_the_results": {"notes": ["Charges from +4 to −2 were calculated, in a supercell of 80 atoms whose images lie 10.6 Å apart. There, at one mean-value k-point, away from Γ, VASP relaxed 25 defect structures with PBEsol, and then, with r²SCAN, the best at each charge that the defect held. A relaxation stops, often at its first step in the second functional, once it is predicted to gain under 4 meV more in the first or 8 meV in the second, and that gain is counted. One that runs out of steps may have up to 50 meV left. The size correction (after Kumagai and Oba) uses a static permittivity of 13 to 25 by axis. Of two sites it is on the one that is lowest at a charge of −2, by 1.37 eV in PBEsol. Its other charges were started only there, and on another site its levels may differ.", "VASP then ran HSE06 on eight of the defect's structures and on the perfect cell, with the atoms held. Those are the states that were stable in r²SCAN or might become so, and the hybrid hasn't tested any other charge. The valence-band top is the perfect cell's highest level, moved by r²SCAN's step from its k-point to the true top, and the gap of 4.1 eV is HSE06's by our DFT code.", "As the Fermi level rises through the gap, the defect's charge goes from +4 to +2, then −2. (+4/+2) lies 1.86 eV above the valence-band top and 2.22 eV below the conduction-band bottom. It takes more than one electron at once (negative U), and there the charge +3 lies 0.42 eV higher. (+2/−2) lies 1.96 eV above the valence-band top and 2.12 eV below the conduction-band bottom. It takes more than one electron at once (negative U), and there the charge +1 lies 0.14 eV higher, 0 lies 0.67 eV higher and −1 lies 0.46 eV higher.", "Counting from the valence-band top, the study from r²SCAN's energies, in the same gap, has (+4/+2) at 1.80 eV; (+2/−2) at 1.88 eV.", "At a charge of −2, it has 4 Zr at 2.10 to 2.20 Å, where O had 4 Zr at 2.13 to 2.33 Å. At a charge of +2, it has 1 N at 1.32 Å and 2 Zr at 2.21 to 2.32 Å, where O had 4 Zr at 2.13 to 2.33 Å (of which 2 Zr are now 2.53 to 2.66 Å away), and lies 0.5 Å off the site, and one N atom has moved 0.9 Å towards the defect's site. At a charge of +4, it has 2 N at 1.37 Å and 2 Zr at 2.44 to 2.47 Å, where O had 4 Zr at 2.13 to 2.33 Å (of which 2 Zr are now 2.40 to 3.81 Å away), and lies 1.5 Å off the site, and one Zr atom has moved 0.8 Å away from the defect's site.", "No charge more positive than +4 was calculated, though it may reach one, so a level may be missing. Only the nearest neighbours are listed, so longer bonds may be left out.", "HSE06 often makes so wide a gap too narrow, by a few tenths of an eV or, in the widest, by over 2 eV, so levels may lie further from one edge or both than is given, and one just inside the true gap may be missed.", "Another form of this crystal is 4 meV per atom lower, so this one may be unstable to a distortion that this supercell can't hold."], "on_the_method": {"known_error": "Only two deep acceptors' levels were checked, which were 0.06 and 0.13 eV deeper than measured."}}, "run_times": {"this_property": ["Our DFT code, r²SCAN single point (16 atoms, 48 k-points): 5 s on 4 vCPUs (AMD EPYC 9R45).", "Our DFT code, HSE06 single point with band energies (16 atoms, 24 k-points, bands at 2 k-points): 43 s on 16 vCPUs (Intel Xeon).", "Our DFT code, r²SCAN single point with band energies (16 atoms, 96 k-points, bands at 4 k-points): 10 s on 4 vCPUs (AMD EPYC 9R45).", "Our DFT code, r²SCAN DFPT Γ-point phonons, permittivity and Born charges with their ground state (16 atoms, 48 k-points, further k-points of its own for the field's response): 45 s on 16 vCPUs (AMD EPYC).", "pydefect, finite-size charge corrections, 38 runs: 2 to 5 s each on 4 vCPUs, summing to 1.7 min.", "Its runs, timed or not, include those on the perfect crystal, and the semilocal search for the defect's structures."]}}